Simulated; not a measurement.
{"formula": "Co2Al5", "space_group": "P6_3/mmc", "property": "sound speeds, the Debye temperature, and rough estimates of the thermal conductivity", "method": {"name": "Christoffel's equation for sound, starting from the crystal as relaxed in r²SCAN+rVV10", "program": "dft", "run_in": "r²SCAN+rVV10", "by_quantity": ["Debye temperature, longitudinal speed of sound, transverse speed of sound: r²SCAN+rVV10, from the elastic constants"], "in_general": "The elastic constants, from strained cells in the ground state's own method, give the speeds and the Debye temperature. Cahill's model gives the conductivity of a glass, and Slack's formula a rough one for the crystal, with no scattering calculated and the anharmonicity guessed from Poisson's ratio. In our test on 51 measured crystals, with r²SCAN's elastic constants, Slack's was typically off by a factor of 2.6, either way. The ground state's own program gives the stresses. Our own scripts fit the elastic constants to them, and apply the published formulas."}, "values": {"longitudinal_sound_speed_of_a_polycrystal_in_km/s": 7.76, "shear_sound_speed_of_a_polycrystal_in_km/s": 4.64, "Debye_mean_of_the_sound_speeds_in_km/s": 5.12, "highest_sound_speed_in_any_direction_in_km/s": 8.05, "lowest_sound_speed_in_any_direction_in_km/s": 4.28, "acoustic_impedance_of_a_polycrystal_in_MRayl": 34.7, "Debye_temperature_from_the_elastic_constants_in_K": 642, "least_lattice_thermal_conductivity_at_300_K_by_Cahill's_model_in_W/(m_K)": 1.31, "lattice_thermal_conductivity_at_300_K_by_Slack's_formula_in_W/(m_K)": null}, "structure": {"cell": {"a": 7.6, "c": 7.508}, "sites": [["Co", "2c", "1/3", "2/3", 0.25], ["Co", "6h", 0.8733, 0.7466, 0.25], ["Al", "2a", 0, 0, 0], ["Al", "6h", 0.532, 0.064, 0.25], ["Al", "12k", 0.1939, 0.3878, 0.0608]], "relaxed_in": "r²SCAN+rVV10", "starting_structure": "a measured one from the Crystallography Open Database"}, "notes_on_the_results": {"notes": ["Sound, from the elastic constants by the DFT code's r²SCAN+rVV10: in a polycrystal 7.76 km/s lengthwise and 4.64 in shear, from a bulk modulus of 141 GPa, a shear modulus of 96.2 GPa and a density of 4.47 g/cm³. Its acoustic impedance is 34.7 MRayl.", "The three waves' speeds in km/s are 7.54, 4.91 and 4.28 along a; 8.05, 4.91 and 4.91 along c. Over all directions they range from 4.28 to 8.05.", "Debye temperature: 642 K, from a mean speed of 5.12 km/s, which is over the single crystal's directions and weights the slowest waves most.", "Cahill's model gives 1.31 W/(m K) at 300 K for the conductivity that its lattice would have as a glass, which is roughly the least that it could have.", "In r²SCAN+rVV10 it is a metal, whose electrons carry and scatter heat, so Slack's estimate is left out."]}, "run_times": {"this_calculation": ["r²SCAN+rVV10 relaxation in a fixed cell for the elastic constants, 4 runs (28 atoms, 9×9×9 k-mesh): from 41 s (3 steps) to 3.1 min (5 steps) on 16 vCPUs (AMD EPYC), summing to 7.9 min."]}}